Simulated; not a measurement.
{"formula": "MgZn7Se8", "space_group": "F-43m", "property": "point defect", "of": {"defect": "Zn on Mg's site"}, "method": {"name": "r²SCAN supercell at one k-point, searched from several starting structures in PBEsol, corrected for its size, and set against HSE06's band edges, with the energies of the states that are stable or nearly so from a larger supercell of 128 atoms", "program": "VASP 6.6.1, with our DFT code for the band edges and the permittivity, and pydefect 0.10.1 for the correction", "known_error": "This sort of defect wasn't checked systematically, but donors' levels deeper than 0.1 eV were 0.4 eV from measured ones on average, and anion vacancies' 0.6 eV; formation energies were 0.5 eV off for Schottky and Frenkel pairs, nearly all in halides, and a like calculation of neutral oxygen vacancies was 0.8 eV off; those tests had no larger supercell."}, "notes": ["An electron that might trap itself beside it wasn't sought. Only the nearest neighbours are listed, so longer bonds may be left out. HSE06 often makes so wide a gap too narrow, by a few tenths of an eV or, in the widest, by over 2 eV, so levels may lie further from one edge or both than is given, and one just inside the true gap may be missed. The edges' error also passes into the formation energies of charged states, and of those with a shallow or localised carrier.", "The remaining notes are on the crystal's structure and ground state.", "The gap in r²SCAN is typically 20 to 30% too narrow, by our tests."], "caution": "Some of these results are doubtful; see the notes after them.", "values": {"host_band_gap_eV": 2.49, "stable_charges": [0], "transition_levels": [], "formation_energy_with_fermi_level_at_valence_band_top_eV": {"+2": 0.78, "0": -0.12}, "formation_energy_with_fermi_level_in_mid_gap_eV": -0.12, "growth_for_these_energies": {"favours_the_defect": "most", "chemical_potentials_from_elements_at_0_K_eV": {"Zn": 0.0, "Mg": -1.24}, "in_equilibrium_with": ["the phases into which the crystal would decompose, in its place", "solid ZnSe from the Materials Project"]}}, "structure": {"cell": {"a": 11.402}, "sites": [["Mg", "4a", 0, 0, 0], ["Zn", "4b", 0.5, 0.5, 0.5], ["Zn", "24g", 0, 0.25, 0.25], ["Se", "16e", 0.128, 0.128, 0.128], ["Se", "16e", 0.6251, 0.6251, 0.6251]], "relaxed_in": "r²SCAN", "starting_structure": "an ordered model of a disordered alloy, made by putting other elements into a structure from the Materials Project or the Crystallography Open Database and relaxing it with the learned potential PET-OMat"}, "ground_state": {"method": "r²SCAN", "program": "our DFT code", "energy_above_hull_meV_per_atom": 9, "magnetic_order": "none"}, "notes_on_the_results": {"notes": ["Its formation energy is below zero at every Fermi level, so either the crystal takes up this defect in bulk, or a competing phase that would limit it isn't listed.", "Charges from +2 to −2 were calculated, in a supercell of 64 atoms whose images lie 11.4 Å apart. There, at one mean-value k-point, away from Γ, VASP relaxed 13 defect structures with PBEsol, and then, with r²SCAN, the best at each charge that the defect held. A relaxation stops, often at its first step in the second functional, once it is predicted to gain under 4 meV more in the first or 8 meV in the second, and that gain is counted. One that runs out of steps may have up to 50 meV left. The size correction (after Kumagai and Oba) uses a static permittivity of 9.1.", "Aligned by the mean electrostatic potential, HSE06's valence-band top lies 0.33 eV below r²SCAN's, and its conduction-band bottom 0.20 eV above r²SCAN's, whose gap is 1.95 eV with the supercell's settings. Unless it is said below, a deep level stays put while those edges move, so its depth changes by that edge's shift.", "With r²SCAN, VASP also relaxed the states that are stable or nearly so in a larger supercell, of 128 atoms whose images lie 16.1 Å apart, and corrected them likewise. That changed their energies by +0.01 eV at 0. The results include those changes, while the structures and any other state's energy are the first cell's. Counting from the valence-band top, the first cell alone gave no level in the gap.", "The defect is neutral at every Fermi level, with no level in the gap. No positive state was found to be stable in the gap (though the crossing (+2/0) lies only 0.45 eV inside the valence band).", "At a charge of 0, it has 4 Se at 2.45 Å, where Mg had 4 Se at 2.53 Å.", "These energies put the crystal 9 meV per atom above its competing phases of other formulas, which is within the functional's error, so it is taken as level with them, which narrows the chemical potentials' range or fixes them."]}, "run_times": {"this_property": ["Our DFT code, r²SCAN single point (16 atoms, 3×3×3 k-mesh): 11 s on 4 vCPUs (AMD EPYC).", "Our DFT code, HSE06 single point with band energies (16 atoms, 3×3×3 k-mesh, bands at 1 k-point): 47 s on 16 vCPUs (AMD EPYC).", "Our DFT code, r²SCAN single point with band energies (16 atoms, 4×4×4 k-mesh, bands at 4 k-points): 15 s on 4 vCPUs (AMD EPYC).", "Our DFT code, r²SCAN DFPT Γ-point phonons, permittivity and Born charges with their ground state (16 atoms, 4×4×4 k-mesh, further k-points of its own for the field's response): 81 s on 16 vCPUs (AMD EPYC).", "pydefect, finite-size charge corrections, 13 runs: 2 to 3 s each on 4 vCPUs (AMD EPYC), summing to 33 s.", "Its runs, timed or not, include those on the perfect crystal, and any on an element, but not those behind its hull of competing phases."]}}